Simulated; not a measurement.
{"formula": "C18H28N4O8", "space_group": "P-1", "property": "relaxed structure and formation energy", "method": {"name": "r²SCAN+rVV10", "program": "dft", "known_error": "On molecular and organic crystals with hydrogen in our tests, none with a Hubbard U, it put 14 formation energies 0.1 eV per atom below their measured enthalpies, and made volumes 5% too small, on average. Its competing phases and elements may have used one too. Put on one zero, their energies agreed within 0.13 meV per atom in nine of ten, but about one magnetic run in fifty ended in another state."}, "notes": ["The hull is built from a list of measured and predicted phases of these elements, in the same method. Most of those were relaxed by a learned potential and then loosely by DFT, which in a few left the potential's cell as it was.", "The formation energy leaves out zero-point energy, which matters with so much hydrogen, and in our tests those of compounds rich in N–H bonds lay 0.06 to 0.19 eV per atom below their measured enthalpies.", "An organic compound can lie far above the hull and still keep, since its bonds change only over high barriers.", "The groups are judged by their atoms' distances, and leave out bonds to metals.", "A label such as C1 counts that element's sites, in the structure's order.", "The formation energy is relative to graphite, H₂ molecules, O₂ molecules and N₂ molecules.", "Our list of phases has no other structure of this formula, so none was compared.", "The gap in r²SCAN+rVV10 is typically 20 to 30% too narrow, by our tests."], "values": {"formation_energy_eV_per_atom": -0.422, "energy_above_hull_meV_per_atom": 124, "cohesive_energy_eV_per_atom": 4.67, "band_gap_eV": 5.06, "gap_is_direct": false, "least_direct_gap_eV": 5.11, "density_g_per_cm3": 1.4, "volume_Å3_per_atom": 8.76, "magnetic_order": "none", "covalent_groups_of_non_metals_per_formula_unit": {"C5H6O4": 1, "C5H8O4": 1, "C4H7N2": 2}, "dimensions_of_bonding": 1, "is_polar": false, "nearest_neighbours_Å": {"H–N": 1.04, "C–H": 1.07, "H–O": 1.21, "C–O": 1.24, "C–N": 1.34}, "neighbours": {"C1 and C3": "2 O at 1.24 to 1.29 Å (124° apart) and 1 C at 1.51 Å", "C2": "3 H at 1.09 Å and 1 C at 1.48 Å", "C4 and C8": "1 H at 1.07 Å, 1 C at 1.36 Å and 1 N at 1.38 Å (C–C–N 107°)", "C5, C6 and C9": "2 H at 1.09 to 1.10 Å (105 to 106° apart) and 2 C at 1.51 to 1.52 Å (C–C–C 111 to 114°)", "C7": "2 N at 1.34 Å (107° apart) and 1 C at 1.48 Å", "H1 and H2": "2 O at 1.21 Å (180° apart)", "H3, H4, H5, H6, H8, H9, H10, H11, H13, H14 and H15": "1 C at 1.07 to 1.10 Å", "H7 and H12": "1 N at 1.04 Å, facing 1 O at 1.67 to 1.69 Å (N–H···O 155 to 158°)", "O1 and O4": "1 C at 1.24 Å", "O2 and O3": "1 H at 1.21 Å and 1 C at 1.29 Å", "N1 and N2": "1 H at 1.04 Å and 2 C at 1.34 to 1.38 Å (C–N–C 110°)"}, "lowest_mixture_of_other_formulas": [{"formula": "NH3·H2O", "space_group": "Pbca", "share_of_atoms": 0.483, "formation_energy_eV_per_atom": -0.675}, {"formula": "C", "share_of_atoms": 0.31}, {"formula": "H2O", "space_group": "R-3", "share_of_atoms": 0.207, "formation_energy_eV_per_atom": -1.067, "structure_is_from": "the Materials Project"}], "energy_above_that_mixture_meV_per_atom": 124}, "structure": {"cell": {"a": 5.329, "b": 7.882, "c": 12.554, "alpha": 76.95, "beta": 81.79, "gamma": 85.89}, "sites": [["C", "2i", 0.1525, 0.3231, 0.4085], ["C", "2i", 0.2048, 0.4053, 0.9039], ["C", "2i", 0.2417, 0.9022, 0.882], ["C", "2i", 0.2735, 0.7685, 0.2676], ["C", "2i", 0.3147, 0.8972, 0.7621], ["C", "2i", 0.3702, 0.198, 0.3839], ["C", "2i", 0.3869, 0.3476, 0.8176], ["C", "2i", 0.4208, 0.6863, 0.3452], ["C", "2i", 0.4307, 0.1955, 0.262], ["H", "1a", 0, 0, 0], ["H", "1g", 0, 0.5, 0.5], ["H", "2i", 0.0279, 0.4526, 0.8712], ["H", "2i", 0.0945, 0.8398, 0.2737], ["H", "2i", 0.1684, 0.2977, 0.9751], ["H", "2i", 0.1641, 0.8307, 0.7384], ["H", "2i", 0.2257, 0.4642, 0.6746], ["H", "2i", 0.2816, 0.5111, 0.9312], ["H", "2i", 0.2811, 0.1341, 0.235], ["H", "2i", 0.31, 0.0308, 0.7129], ["H", "2i", 0.3228, 0.0678, 0.4332], ["H", "2i", 0.3408, 0.7919, 0.0894], ["H", "2i", 0.3964, 0.6705, 0.4332], ["H", "2i", 0.4332, 0.3291, 0.2133], ["H", "2i", 0.4634, 0.7666, 0.5852], ["O", "2i", 0.0044, 0.6285, 0.6576], ["O", "2i", 0.0533, 0.0074, 0.9023], ["O", "2i", 0.1448, 0.3745, 0.4994], ["O", "2i", 0.3557, 0.8062, 0.9539], ["N", "2i", 0.3699, 0.3844, 0.7096], ["N", "2i", 0.3976, 0.7469, 0.1674]], "relaxed_in": "r²SCAN+rVV10", "before_relaxation": {"source": "a measured one from the Crystallography Open Database", "space_group": "P-1", "cell": {"a": 5.443, "b": 8.384, "c": 12.598, "alpha": 77.91, "beta": 82.34, "gamma": 82.97}, "sites": [["C", "2i", 0.1575, 0.3309, 0.4042], ["C", "2i", 0.2019, 0.4052, 0.902], ["C", "2i", 0.2418, 0.9001, 0.8821], ["C", "2i", 0.2829, 0.7714, 0.265], ["C", "2i", 0.3183, 0.897, 0.763], ["C", "2i", 0.374, 0.2075, 0.3796], ["C", "2i", 0.3853, 0.3476, 0.8174], ["C", "2i", 0.4239, 0.6916, 0.3418], ["C", "2i", 0.4373, 0.2047, 0.2593], ["H", "1a", 0, 0, 0], ["H", "1g", 0, 0.5, 0.5], ["H", "2i", 0.0594, 0.4633, 0.8689], ["H", "2i", 0.1306, 0.8326, 0.2761], ["H", "2i", 0.1511, 0.3128, 0.956], ["H", "2i", 0.1883, 0.854, 0.7348], ["H", "2i", 0.254, 0.45, 0.6791], ["H", "2i", 0.2761, 0.4769, 0.936], ["H", "2i", 0.305, 0.1599, 0.2339], ["H", "2i", 0.3319, 0.0086, 0.7234], ["H", "2i", 0.3346, 0.0992, 0.418], ["H", "2i", 0.359, 0.782, 0.1024], ["H", "2i", 0.3894, 0.6865, 0.4167], ["H", "2i", 0.4481, 0.3159, 0.2187], ["H", "2i", 0.4805, 0.7678, 0.5923], ["O", "2i", 0.0001, 0.6231, 0.6586], ["O", "2i", 0.0638, 0.007, 0.9019], ["O", "2i", 0.1563, 0.3825, 0.4927], ["O", "2i", 0.3432, 0.8026, 0.953], ["N", "2i", 0.3706, 0.3814, 0.7109], ["N", "2i", 0.4043, 0.7464, 0.1669]]}}, "measured": ["Measured at 295 K: a = 5.443 Å, b = 8.384 Å, c = 12.598 Å, α = 77.91°, β = 82.34° and γ = 82.97° (Meng et al., Acta Crystallographica C, 2009; COD 2017116). The relaxed volume is 8.4% smaller. In the measured cell, the relaxed fractional coordinates put every atom but H within 0.12 Å of its measured place, and every H within 0.30 Å. A measured place of H is often rough, above all where it was found with X-rays, which hardly see H and put it too near the atom that it is bonded to."], "notes_on_the_results": {"notes": ["DFT reaches this structure both by itself and after a learned potential has taken the relaxation's first steps. No distortion of lower symmetry was looked for, except any that an order of spins or orbitals brings, so the crystal may be unstable against one.", "Its volume ends 8% smaller than in the measured structure from which it began. The calculation leaves out thermal and zero-point expansion.", "The strongest bonds, judged by their lengths, form chains and separate C₄H₇N₂ groups, and the shortest contact between those is H–O at 1.67 Å. Between atoms other than H it is O–N at 2.65 Å.", "No moments survive from a start with parallel spins.", "The band gap is indirect, from the zone-boundary point k = (0.5, 0.5, 0.5) to a point near k = (0.18, 0.29, 0.17). The least direct gap lies at a point near k = (0.32, 0.4, 0.24). Here k is in the reciprocal axes of the conventional cell."]}, "run_times": {"relaxation_and_ground_state": ["The learned potential PET-MAD, first guess at the structure, which DFT may not use (58 atoms): 65 s on 4 vCPUs (AMD EPYC).", "r²SCAN+rVV10 single point, 2 runs (58 atoms, 24 k-points, spin-polarised): 12 to 19 s each on 16 vCPUs (AMD EPYC).", "r²SCAN+rVV10 relaxation, 5 runs (58 atoms): from 10 s (24 k-points, 2 steps) to 43 s (24 k-points, 15 steps) on 16 vCPUs (AMD EPYC), summing to 1.8 min.", "r²SCAN+rVV10 single point with band energies, 3 runs (58 atoms, 24 k-points): from 17 s (bands at 52 k-points) to 29 s (bands at 45 k-points) on 16 vCPUs, summing to 71 s.", "Together these used 60 vCPU-minutes."]}}